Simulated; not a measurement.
{"material": "amorphous SiO₂/largely crystalline HfO₂ with an oxide layer of Pm, at 3.6×10¹⁴ cations/cm²", "family": "thinner and thicker dipole layers between amorphous silica and largely crystalline hafnia", "design": {"dopant": "Pm", "codopant": null, "share": 50, "cations": 4}, "added_cations_1e14_per_cm2": {"Pm": 3.63}, "method": "Learned potentials made this structure. NEP89 quenched the two films, and PET-MAD relaxed them, and then, with every mass set to 25 u, melted the middle of the stack at 5000 K, held it at 3200 K for 4.5 ps, cooled it to 1400 K in 9 ps and then to 100 K, and relaxed it. r²SCAN in our DFT code at 500 eV (PAW, Γ point, dipole correction) then relaxed it for up to 12 steps, towards 0.12 eV/Å. Atoms tagged 0 stayed where the potentials put them, and those tagged 2 moved as one body. The undoped stacks' and crystalline oxides' values were calculated beforehand in our DFT code, with the same PAW files. A threshold shift is the vacuum step of a blank, which is the same stack with a layer of HfO₂, less this stack's. The learned potential is poor for open 4f shells, so it melted La in place of Pm, and only the DFT relaxation tells the two apart. There Pm is trivalent, with its 4f electrons held in the core, so their levels are left out of the gap. The blank's layer has as many cations as this one. What HSE06 adds to the blank is taken from a blank with eight. No cell was tested for whether bonds still join the silica to the hafnia.", "check_against_measurements": "At this dose the method failed its check. With La, Al and Y, mean shifts from the blank were 0.165 V off, where predicting no shift gives 0.166, though the three came out in the measured order. From the stack with no layer, which wasn't the check's zero, they were 0.05 V off. The measured values were interpolated or scaled from other doses, and the other elements and quantities are unchecked at this one. No measured shift was compared for Pm.", "limits": "There is no silicon channel, gate metal or fixed charge, and the layer was put at the interface by hand. The potentials have no explicit long-range electrostatics. PET-MAD's energies favour large dipoles more than r²SCAN's do, so it probably exaggerates differences between layers. The slab's free faces can set its gap. The melt's height is fixed by an assumed volume for each oxide, which the added thickness mostly repeats.", "note": "This is one small glass. Its step scatters from glass to glass by 0.6 to 1.2 V, depending on the layer, so only the mean of many is a prediction. A state's shares are as our DFT code divides it among the atoms, and another division would give other shares.", "caution": "Some of these results are doubtful; see the notes after them.", "zero_of_the_shifts": "The blank only adds HfO₂ to HfO₂, which should shift nothing, yet its vacuum step lies 0.21 ± 0.05 V from that of the stack with no layer, for an unknown cause. So the zero of these shifts is unsure by about that much, and those from the blank were mostly more negative than the measured ones.", "threshold_shift_of_all_cells_V": {"mean": -0.421, "standard_error": 0.082, "cells": 128, "mean_from_the_stack_with_no_layer": -0.207}, "r2SCAN": {"vacuum_step_hafnia_less_silica_eV": -0.124, "slab_gap_eV": 4.065, "highest_filled_state_shares": {"Si": 0.0, "O": 0.95, "Hf": 0.05, "Pm": 0.0}, "lowest_empty_state_shares": {"Si": 0.11, "O": 0.62, "Hf": 0.18, "Pm": 0.09}, "threshold_shift_V": -1.108, "largest_force_left_eV_per_angstrom": 0.046, "dopants": {"Pm": {"effective_coordination_number": 4.51, "oxygen_bond_angstrom": 2.294, "share_of_its_oxygens_on_Si": 0.69, "share_of_its_oxygens_on_Hf": 0.56}}, "Si_O_Si_bridges": 41, "oxygens_on_one_Si": 15, "O_O_bonds": 0}, "structure_from_the_learned_potentials": {"cell_angstrom": [10.5, 10.5, 28.0], "elements": "Si Si O O Si O Si O Si Si O O O O O O Si O O Si O O Si O O O O O Si O O O O Si O O Si Si O O Si O Si Si O O Si Si O O O O O O Si O O O O O O O Si O O Si O Si Si O O Si O O O Hf Hf O Hf Hf O Hf Hf O O O O O O Hf O O O O O O O O O Hf Hf O O O Hf Hf O O O Hf O O O O Hf O Hf O O Hf Hf O Hf Hf Hf Hf O O O O O Hf O Hf O O O O O Hf O O O Hf O O O O Pm O Pm Pm O Pm", "tags": "1010111100011110001000011011000000011001111000111010100111000110000100011122122211121221221112212221211211121222212111221211212111222211212111221111111111", "positions_angstrom": [[1.754, 4.087, 16.508], [3.743, 7.962, 6.152], [9.637, 9.568, 13.508], [6.683, 7.696, 8.047], [7.406, 3.109, 12.804], [1.259, 7.767, 9.516], [6.292, 8.432, 11.08], [2.704, 5.61, 9.187], [7.82, 4.75, 7.205], [2.595, 2.684, 7.481], [5.491, 1.182, 6.318], [3.952, 7.576, 14.396], [8.919, 6.709, 13.638], [5.6, 9.651, 14.374], [6.281, 9.527, 9.913], [7.615, 5.301, 8.723], [2.109, 6.927, 8.461], [10.08, 1.79, 8.318], [7.831, 4.581, 13.353], [6.416, 6.373, 8.931], [4.412, 10.348, 8.28], [3.906, 3.559, 7.801], [4.159, 0.345, 6.744], [7.588, 8.687, 12.011], [5.042, 8.508, 12.113], [9.396, 4.462, 7.042], [5.903, 3.153, 12.237], [4.633, 0.782, 10.812], [6.806, 7.455, 6.435], [1.114, 6.364, 7.329], [6.284, 1.548, 8.815], [2.072, 2.208, 8.918], [2.573, 7.153, 5.3], [4.028, 4.717, 8.922], [5.128, 5.672, 8.269], [0.412, 1.98, 10.853], [10.497, 8.771, 9.374], [6.64, 1.864, 7.249], [7.368, 5.939, 6.18], [0.294, 4.608, 16.893], [9.62, 1.776, 11.824], [8.539, 2.995, 11.588], [9.028, 9.41, 12.039], [9.496, 8.738, 6.507], [3.752, 9.564, 5.852], [1.523, 3.654, 6.808], [5.288, 8.241, 13.756], [0.734, 1.399, 9.372], [4.553, 4.275, 10.368], [0.493, 5.216, 5.112], [5.824, 0.61, 17.231], [6.892, 3.44, 6.972], [3.378, 2.716, 12.2], [9.544, 8.254, 8.068], [1.056, 6.641, 5.737], [9.773, 8.5, 10.829], [0.657, 10.26, 9.345], [2.513, 4.916, 15.319], [3.296, 7.754, 7.716], [2.926, 1.389, 6.591], [8.011, 1.134, 6.852], [8.922, 0.393, 11.374], [4.463, 3.866, 11.927], [10.473, 7.84, 5.555], [5.292, 7.533, 5.819], [9.605, 1.288, 6.824], [10.063, 10.273, 6.442], [5.378, 0.344, 9.502], [0.107, 3.94, 6.104], [7.954, 8.522, 5.965], [10.096, 2.412, 5.715], [7.581, 5.948, 14.383], [0.195, 2.27, 19.031], [6.285, 5.054, 15.198], [1.832, 4.039, 21.071], [8.552, 0.538, 22.453], [4.338, 5.757, 14.947], [4.55, 7.544, 20.877], [3.305, 0.54, 22.462], [5.966, 2.289, 21.352], [3.392, 8.856, 18.443], [1.946, 0.822, 15.997], [10.033, 0.268, 18.599], [9.803, 4.042, 20.867], [8.215, 2.209, 16.136], [9.802, 0.541, 20.87], [4.601, 2.293, 22.829], [5.838, 9.338, 19.217], [4.551, 0.544, 20.875], [0.719, 5.79, 21.353], [8.096, 4.166, 18.156], [8.259, 6.176, 15.913], [5.412, 2.237, 19.249], [9.8, 7.541, 20.868], [1.831, 7.542, 21.072], [3.221, 6.19, 19.021], [9.849, 2.292, 22.827], [7.409, 9.291, 22.876], [7.409, 5.786, 22.882], [6.967, 2.315, 17.673], [5.966, 9.29, 21.355], [7.996, 9.811, 15.674], [6.387, 7.034, 13.883], [2.159, 2.29, 22.888], [7.266, 9.539, 17.538], [1.656, 7.559, 18.611], [5.608, 3.791, 17.31], [2.16, 9.291, 22.887], [0.822, 9.349, 19.265], [3.304, 7.54, 22.464], [7.081, 0.54, 21.061], [4.551, 4.047, 20.877], [1.831, 0.54, 21.074], [1.168, 7.69, 16.773], [0.718, 2.29, 21.356], [2.926, 0.929, 17.653], [8.885, 0.887, 14.897], [5.874, 5.705, 19.224], [9.85, 9.286, 22.827], [8.555, 7.536, 22.454], [6.76, 5.556, 17.178], [7.408, 2.288, 22.876], [4.46, 0.381, 18.729], [4.825, 7.493, 18.675], [0.718, 9.289, 21.356], [10.032, 4.159, 18.682], [7.081, 4.04, 21.062], [6.57, 7.632, 17.464], [9.117, 9.029, 17.934], [0.542, 4.922, 12.125], [7.078, 7.538, 21.069], [3.304, 4.04, 22.463], [9.85, 5.787, 22.824], [8.554, 4.037, 22.452], [0.517, 5.853, 19.247], [8.099, 0.814, 18.533], [4.601, 5.791, 22.839], [2.832, 0.711, 14.306], [2.158, 5.791, 22.883], [4.271, 4.376, 18.749], [1.451, 2.687, 15.7], [4.651, 6.113, 16.971], [4.603, 9.292, 22.833], [5.964, 5.788, 21.36], [2.665, 3.78, 17.79], [0.012, 0.32, 16.356], [4.171, 4.998, 13.028], [6.421, 6.892, 10.472], [9.779, 8.031, 15.609], [10.142, 1.845, 13.36], [9.262, 5.791, 11.613], [1.6, 3.447, 13.343], [7.421, 1.721, 13.621], [4.791, 0.814, 13.062]]}, "structure_after_r2SCAN": {"cell_angstrom": [10.5, 10.5, 28.0], "elements": "Si Si O O Si O Si O Si Si O O O O O O Si O O Si O O Si O O O O O Si O O O O Si O O Si Si O O Si O Si Si O O Si Si O O O O O O Si O O O O O O O Si O O Si O Si Si O O Si O O O Hf Hf O Hf Hf O Hf Hf O O O O O O Hf O O O O O O O O O Hf Hf O O O Hf Hf O O O Hf O O O O Hf O Hf O O Hf Hf O Hf Hf Hf Hf O O O O O Hf O Hf O O O O O Hf O O O Hf O O O O Pm O Pm Pm O Pm", "tags": "1010111100011110001000011011000000011001111000111010100111000110000100011122122211121221221112212221211211121222212111221211212111222211212111221111111111", "positions_angstrom": [[1.443, 3.945, 16.326], [3.743, 7.962, 6.152], [9.534, 9.52, 13.461], [6.683, 7.696, 8.047], [7.203, 3.065, 12.72], [1.252, 7.776, 9.504], [6.215, 8.427, 11.041], [2.702, 5.608, 9.185], [7.82, 4.75, 7.205], [2.595, 2.684, 7.481], [5.491, 1.182, 6.318], [3.588, 7.544, 14.171], [8.589, 6.732, 13.522], [5.203, 9.647, 14.188], [6.272, 9.498, 9.848], [7.615, 5.301, 8.723], [2.109, 6.927, 8.461], [10.08, 1.79, 8.318], [7.612, 4.556, 13.246], [6.416, 6.373, 8.931], [4.412, 10.348, 8.28], [3.906, 3.559, 7.801], [4.159, 0.345, 6.744], [7.442, 8.756, 12.026], [4.864, 8.406, 11.92], [9.396, 4.462, 7.042], [5.662, 3.106, 12.282], [4.658, 0.752, 10.814], [6.806, 7.455, 6.435], [1.114, 6.364, 7.329], [6.284, 1.548, 8.815], [2.072, 2.208, 8.918], [2.573, 7.153, 5.3], [4.028, 4.717, 8.922], [5.128, 5.672, 8.269], [0.3, 2.006, 10.831], [10.472, 8.759, 9.395], [6.64, 1.864, 7.249], [7.368, 5.939, 6.18], [-0.004, 4.503, 16.706], [9.461, 1.776, 11.745], [8.331, 2.961, 11.487], [8.922, 9.384, 11.99], [9.496, 8.738, 6.507], [3.752, 9.564, 5.852], [1.523, 3.654, 6.808], [4.942, 8.221, 13.58], [0.723, 1.399, 9.384], [4.576, 4.242, 10.33], [0.493, 5.216, 5.112], [5.464, 0.571, 17.033], [6.892, 3.44, 6.972], [3.17, 2.698, 12.031], [9.544, 8.254, 8.068], [1.056, 6.641, 5.737], [9.674, 8.449, 10.804], [0.631, 10.257, 9.382], [2.269, 4.714, 15.127], [3.296, 7.754, 7.716], [2.926, 1.389, 6.591], [8.011, 1.134, 6.852], [8.842, 0.358, 11.291], [4.264, 3.842, 11.856], [10.473, 7.84, 5.555], [5.292, 7.533, 5.819], [9.605, 1.288, 6.824], [10.063, 10.273, 6.442], [5.388, 0.334, 9.496], [0.107, 3.94, 6.104], [7.954, 8.522, 5.965], [10.096, 2.412, 5.715], [7.274, 5.947, 14.273], [-0.17, 2.202, 18.841], [5.995, 5.011, 15.036], [1.426, 3.975, 20.875], [8.145, 0.474, 22.257], [4.031, 5.745, 14.786], [4.144, 7.48, 20.682], [2.898, 0.476, 22.267], [5.559, 2.226, 21.156], [3.008, 8.795, 18.248], [1.63, 0.679, 15.743], [9.66, 0.209, 18.415], [9.396, 3.978, 20.671], [7.884, 2.147, 15.996], [9.395, 0.477, 20.675], [4.194, 2.23, 22.633], [5.453, 9.297, 19.014], [4.144, 0.48, 20.679], [0.312, 5.726, 21.157], [7.751, 4.115, 17.979], [7.948, 6.194, 15.795], [5.025, 2.182, 19.05], [9.393, 7.478, 20.672], [1.425, 7.478, 20.877], [2.846, 6.118, 18.79], [9.443, 2.229, 22.631], [7.003, 9.227, 22.681], [7.002, 5.722, 22.686], [6.61, 2.264, 17.504], [5.559, 9.226, 21.159], [7.657, 9.759, 15.465], [6.055, 7.037, 13.825], [1.752, 2.227, 22.692], [6.891, 9.489, 17.339], [1.269, 7.494, 18.411], [5.272, 3.751, 17.119], [1.753, 9.227, 22.691], [0.429, 9.282, 19.071], [2.897, 7.477, 22.268], [6.674, 0.476, 20.865], [4.144, 3.984, 20.681], [1.424, 0.477, 20.878], [0.771, 7.642, 16.581], [0.312, 2.226, 21.16], [2.601, 0.838, 17.372], [8.63, 0.831, 14.8], [5.499, 5.65, 19.032], [9.444, 9.223, 22.631], [8.148, 7.473, 22.258], [6.433, 5.518, 17.03], [7.001, 2.224, 22.68], [4.09, 0.32, 18.526], [4.438, 7.436, 18.476], [0.311, 9.226, 21.16], [9.685, 4.096, 18.485], [6.675, 3.976, 20.866], [6.203, 7.591, 17.294], [8.741, 8.967, 17.703], [0.307, 4.774, 12.193], [6.671, 7.474, 20.873], [2.897, 3.976, 22.268], [9.443, 5.724, 22.628], [8.147, 3.974, 22.256], [0.128, 5.797, 19.046], [7.726, 0.745, 18.357], [4.194, 5.727, 22.643], [2.565, 0.817, 14.066], [1.751, 5.727, 22.688], [3.922, 4.298, 18.566], [1.101, 2.546, 15.538], [4.315, 6.082, 16.773], [4.196, 9.229, 22.637], [5.557, 5.724, 21.164], [2.344, 3.65, 17.612], [-0.317, 0.234, 16.196], [3.929, 5.011, 12.877], [6.459, 6.879, 10.467], [9.389, 8.04, 15.463], [9.933, 1.838, 13.29], [9.061, 5.668, 11.652], [1.424, 3.266, 13.273], [7.211, 1.646, 13.477], [4.58, 0.909, 13.002]]}, "notes_on_the_results": {"known_limit": "Where our DFT code holds a lanthanide's 4f shell in the core, it uses pslibrary's PAW files with an added f projector. That projector was set by agreement with VASP, so a repeat in VASP isn't wholly independent. "}, "run_times": ["melt and quench of 2 cells with the learned potential PET-MAD, 64 runs (154 atoms): 2,827 to 5,290 s each on 4 vCPUs (AMD EPYC).", "r²SCAN relaxation in our DFT code, 128 runs (154 atoms): 116 to 854 s each on 16 vCPUs (AMD EPYC, Intel Xeon).", "HSE06 single point in our DFT code, 4 runs (154 atoms): 492 to 603 s each on 16 vCPUs (AMD EPYC)."]}